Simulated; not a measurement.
{"formula": "Pd5SnTe", "space_group": "P4/mmm", "property": "optical response and colour of a metal", "method": {"name": "r²SCAN", "program": "dft", "known_error": "In our tests on 21 metals, its reflectance near 633 nm missed the measured one by 4 percentage points in the median, but by 19 to 28 in copper, TiN and AuAl₂, and in an earlier test by 38 in VN."}, "notes": ["The spectrum is that of independent particles, without local fields or spin–orbit coupling. The free electrons' damping isn't calculated, but taken as 0.1 eV. The transitions between bands are smeared by 0.1 eV, and their lifetimes, which would smooth peaks and dips, are left out.", "A reflectance is a flat surface's at normal incidence, and the colour is that of its mirror reflection in daylight. They and ε are means over polarisations. The film is free-standing and has that mean ε, and the sunlight is AM1.5G. The sphere is far smaller than the wavelength, and a value for a range is a mean over photon energy.", "The lowest plasmon is taken as the first energy at which ε₁ rises through zero with an ε₂ under 2, or under 5 if that zero is sharp."], "values": {"unscreened_plasma_energy_of_free_electrons_eV": 4.94, "polarisation_of_plasmon_and_onset": "none, as they are those of the mean ε", "lowest_plasmon_eV": null, "interband_onset_eV": null, "reflectance_percent": {"450 nm": 51, "550 nm": 56, "633 nm": 64, "650 nm": 64}, "permittivity_at_633_nm": {"ε1": -9.8, "ε2": 17}, "interband_ε2": {"0.5 eV": 48, "0.75 eV": 45, "1 eV": 26, "1.25 eV": 23, "1.5 eV": 26, "2 eV": 15, "3 eV": 8.5, "5 eV": 6.2}, "plasmonic_quality_−ε1/ε2_at_633_nm": 0.59, "colour_CIELAB": {"L*": 80, "a*": 4, "b*": 6, "C*": 8}, "sunlight_absorbed_by_an_opaque_piece_percent": 38, "daylight_through_a_10_nm_film_percent": 33, "width_of_hyperbolic_range_eV": 0.0, "absorption_of_a_small_sphere_in_water_um2_per_um3": {"400 to 700 nm": 22, "700 to 1350 nm": 5.5}, "mean_interband_ε2_from_800_to_2500_nm": 33}, "structure": {"cell": {"a": 4.157, "c": 7.162}, "sites": [["Pd", "1a", 0, 0, 0], ["Pd", "4i", 0, 0.5, 0.2625], ["Sn", "1c", 0.5, 0.5, 0], ["Te", "1b", 0, 0, 0.5]], "relaxed_in": "r²SCAN", "starting_structure": "a calculated one from the Alexandria database"}, "ground_state": {"method": "r²SCAN", "program": "dft", "energy_above_hull_meV_per_atom": 38, "magnetic_order": "none"}, "notes_on_the_results": {"notes": ["The free electrons' plasma energy is 4.94 eV (4.9 across c and 5.0 along c). The mean ε₁ first rises through zero at 3.58 eV, but with an ε₂ of 6.5 that is too damped to count as a plasmon. The mean ε has no plasmon up to 24 eV.", "The mean ε₂ of the transitions between bands is already over 1 at 0.3 eV, the lowest energy that is looked at, so no onset is given.", "At 633 nm, by axis, ε is −7.2 + 15i across c and −15 + 21i along c. Depending on the polarisation, it reflects 60% across c and 71% along c, a contrast of 10 points by the unrounded values.", "The absorption of a small sphere of it in water has no strong, clear peak between 0.5 and 5 eV, but rises to 58 μm² per μm³ by 5 eV. The sphere's plasmon needs ε₁ near −3.5 and a small ε₂.", "From 6.15 eV to 7.27 eV, ε₁ is negative for one polarisation and positive for another, and that is the widest of several such stretches. But to count as hyperbolic it has to be larger in size than ε₂ in both, and no such range is 0.05 eV wide. Within that stretch it comes nearest at 6.32 eV, where ε is 0.57 + 5.6i across c and −0.63 + 5.9i along c."]}, "run_times": {"this_property": ["r²SCAN single point with independent-particle optics (7 atoms, 486 k-points, 125 bands, k·p interpolation between the k-points): 96 s on 4 vCPUs (AMD EPYC)."]}}